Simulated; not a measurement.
{"formula": "ZnTi6N4", "space_group": "Cmcm", "property": "electric field gradients and quadrupole couplings", "method": {"name": "r²SCAN", "program": "dft", "known_error": "In our tests on 74 crystals, 83 quadrupole couplings of various elements lay typically 10% from the measured ones, and within 25% four times in five, though small ones can be far off."}, "notes": ["The gradients are for atoms at rest. Vzz is the tensor's principal value of largest size. A coupling is the size of eQVzz/h, for the isotope's tabulated quadrupole moment Q (Stone, IAEA, INDC(NDS)-0833, 2021). A site's number counts its element's sites in the structure's order."], "values": {"sites": {"Zn": {"Vzz_1e21_V_per_m2": 2.62, "asymmetry": 0.0, "isotope": "67Zn", "quadrupole_coupling_size_MHz": 7.74, "highest_NQR_line_MHz": 2.32}, "Ti1": {"Vzz_1e21_V_per_m2": -3.42, "asymmetry": 0.25, "isotope": "49Ti", "quadrupole_coupling_size_MHz": 20.4, "highest_NQR_line_MHz": 4.34}, "Ti2": {"Vzz_1e21_V_per_m2": 3.22, "asymmetry": 0.04, "isotope": "49Ti", "quadrupole_coupling_size_MHz": 19.2, "highest_NQR_line_MHz": 4.12}, "Ti3": {"Vzz_1e21_V_per_m2": -0.51, "asymmetry": 0.66, "isotope": "49Ti", "quadrupole_coupling_size_MHz": 3.05, "highest_NQR_line_MHz": 0.624}, "Ti4": {"Vzz_1e21_V_per_m2": -1.62, "asymmetry": 0.66, "isotope": "49Ti", "quadrupole_coupling_size_MHz": 9.65, "highest_NQR_line_MHz": 1.97}, "N1": {"Vzz_1e21_V_per_m2": 0.16, "asymmetry": 0.71, "Vzz_axis": "along a", "isotope": "14N", "quadrupole_coupling_size_MHz": 0.081, "highest_NQR_line_MHz": 0.075}, "N2": {"Vzz_1e21_V_per_m2": -1.34, "asymmetry": 0.16, "Vzz_axis": "towards a neighbouring Ti", "isotope": "14N", "quadrupole_coupling_size_MHz": 0.661, "highest_NQR_line_MHz": 0.522}}}, "structure": {"cell": {"a": 3.057, "b": 10.205, "c": 15.853}, "sites": [["Zn", "4c", 0, 0.1619, 0.25], ["Ti", "4a", 0, 0, 0], ["Ti", "4c", 0, 0.8605, 0.25], ["Ti", "8f", 0, 0.2791, 0.0792], ["Ti", "8f", 0, 0.464, 0.6474], ["N", "8f", 0, 0.0915, 0.6211], ["N", "8f", 0, 0.3619, 0.5395]], "relaxed_in": "r²SCAN", "starting_structure": "a calculated one from the Alexandria database"}, "ground_state": {"method": "r²SCAN", "program": "dft", "energy_above_hull_meV_per_atom": 25, "magnetic_order": "none"}, "notes_on_the_results": {"notes": ["By Löwdin's projections, N1's p orbital along the axis of Vzz holds 1.42 electrons, and the two across it 1.43 each on average; N2's p orbital along the axis of Vzz holds 1.44 electrons, and the two across it 1.42 each on average. These counts move charge from anions to cations, so they compare only between sites with like neighbours, and to about 0.03 electron. In our tests an imbalance of under 0.2 electron followed the gradient poorly.", "At Zn, Ti1, Ti2, Ti3 and Ti4, a coarser mesh of k-points may change the gradient by up to a quarter, or by 0.04 × 10²¹ V/m² where it is small."]}, "run_times": {"this_property": ["r²SCAN single point with electric field gradients, 2 runs (22 atoms): 19 s (384 k-points) and 33 s (768 k-points) on 16 vCPUs (AMD EPYC).", "r²SCAN single point (22 atoms, 384 k-points): 31 s on 16 vCPUs (AMD EPYC).", "Together these used 22 vCPU-minutes."]}}